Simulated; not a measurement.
{"formula": "C6H2NF5", "space_group": "Cc", "property": "orbital make-up of the electronic states", "method": {"name": "r²SCAN+rVV10, with Löwdin's projections of the states", "program": "our DFT code", "known_error": "In our tests on 61 crystals, our DFT code and VASP agreed within 0.05 eV on a centre and 1 point on a share nine times in ten, but another choice of orbitals often changes a share by 10 to 60% of itself, and typically moves a centre by 0.1 eV, or by 0.3 for an early metal's d and 0.7 for a metal's p."}, "notes": ["Our DFT code projects the states on free atoms' orbitals, made orthogonal by Löwdin's method, and our own script averages over energy, so counts and shares are approximate.", "A shell's centre is the mean energy of the middle 80% of its filled states, over all its element's atoms, and its marks are the means around their 10% and 90% points. Its count includes its share of the bonds, so a formally empty shell has one too.", "Energies are from the valence-band top, and states are counted down to −12 eV. A shell may have gaps between its marks, so its centre is a mean and needn't be a level. Weight in a distant band can pull a mark far out, and the centre too.", "The shares of the highest filled and the lowest empty state are means over any states that are degenerate with them. Those within 0.3 eV can differ, since a flatter band nearby can outweigh that state.", "The remaining notes are on the crystal's structure and ground state.", "In a crystal of molecules, the gap in r²SCAN+rVV10 was typically 35 to 45% narrower than by G₀W₀ in our tests."], "caution": "Some of these results are doubtful; see the notes after them.", "structure": {"cell": {"a": 7.569, "b": 13.123, "c": 6.172, "beta": 111.25}, "sites": [["C", "4a", 0, 0.0904, 0], ["C", "4a", 0.0629, 0.3024, 0.0029], ["C", "4a", 0.1646, 0.1284, 0.9811], ["C", "4a", 0.1956, 0.2323, 0.9852], ["C", "4a", 0.3673, 0.3419, 0.5228], ["C", "4a", 0.3988, 0.2381, 0.522], ["H", "4a", 0.1888, 0.4298, 0.9404], ["H", "4a", 0.4829, 0.0497, 0.4812], ["N", "4a", 0.0976, 0.4054, 0.0146], ["F", "4a", 0.2078, 0.3765, 0.5425], ["F", "4a", 0.2663, 0.1735, 0.5372], ["F", "4a", 0.294, 0.0639, 0.9588], ["F", "4a", 0.3583, 0.2674, 0.9739], ["F", "4a", 0.4699, 0.4896, 0.994]], "relaxed_in": "r²SCAN+rVV10", "starting_structure": "a measured one from the Crystallography Open Database"}, "values": {"filled_shells": {"C 2p": {"electrons_per_atom": 2.3, "centre_eV": -6.4, "lower_mark_eV": -10.9, "upper_mark_eV": -0.8}, "H 1s": {"electrons_per_atom": 0.5, "centre_eV": -7.91, "lower_mark_eV": -10.7, "upper_mark_eV": -6.1}, "N 2p": {"electrons_per_atom": 4.1, "centre_eV": -5.72, "lower_mark_eV": -9.7, "upper_mark_eV": -0.5}, "F 2p": {"electrons_per_atom": 5.2, "centre_eV": -6.86, "lower_mark_eV": -10.0, "upper_mark_eV": -4.2}}, "shares_within_0.3_eV_of_the_valence_band_top_percent": {"C 2p": 53, "N 2p": 33, "F 2p": 10, "the rest": 3}, "shares_within_0.3_eV_of_the_conduction_band_bottom_percent": {"C 2p": 31, "F 2p": 14, "H 1s": 9, "the rest": 46}, "shares_of_the_highest_filled_state_percent": {"C 2p": 52, "N 2p": 36, "F 2p": 8, "the rest": 3}, "shares_of_the_lowest_empty_state_percent": {"C 2p": 30, "F 2p": 13, "H 1s": 10, "the rest": 46}}, "ground_state": {"method": "r²SCAN+rVV10", "program": "our DFT code", "energy_above_hull_meV_per_atom": 315, "magnetic_order": "none"}, "notes_on_the_results": {"notes": ["What a shell has below the lowest energy that is counted, as in the 2s bands of N, O and F, is left out, so its count can be short. That limit may run through a band here, so the marks and centres of C 2p, H 1s and F 2p may depend on it.", "The rest of the states lies in shells that aren't named, such as most elements' outer s, or in no orbital, as between the atoms. At the conduction-band bottom it is so large that the named shells are a poor description.", "The remaining notes are on the crystal's structure and ground state.", "Its volume ends 5% smaller than in the measured structure from which it began. The calculation leaves out thermal and zero-point expansion."]}, "run_times": {"this_property": ["Our DFT code, r²SCAN+rVV10 single point with density of states (28 atoms, 80 k-points, 810-point k-mesh for the density of states): 93 s on 16 vCPUs (AMD EPYC)."]}}